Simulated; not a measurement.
{"formula": "Y8GaP3Se4", "space_group": "R-3m", "property": "relaxed structure and formation energy", "method": {"name": "r²SCAN", "program": "dft", "known_error": "On compounds other than oxides and halides in our tests, it missed measured formation enthalpies by 0.06 eV per atom and volumes by 1.6% on average. Its competing phases and elements may have used any of our builds. Put on one zero, their energies agreed within 0.13 meV per atom in nine of ten, but about one magnetic run in fifty ended in another state."}, "notes": ["A learned potential took the relaxation's first steps, and DFT finished it. No distortion of lower symmetry was looked for, except any that an order of spins or orbitals brings, so the crystal may be unstable against one.", "The hull is built from a list of measured and predicted phases of these elements, in the same method. Most of those were relaxed by a learned potential and then loosely by DFT, which in a few left the potential's cell as it was.", "In our tests the cohesive energies of 22 transition metals missed by 0.4 eV per atom on average, and a compound carries its elements' errors in proportion.", "The states at the Fermi level are averaged over about 0.1 eV.", "A label such as Y1 counts that element's sites, in the structure's order.", "Our list of phases has no other structure of this formula, so none was compared."], "values": {"formation_energy_eV_per_atom": -1.878, "energy_above_hull_meV_per_atom": 18, "cohesive_energy_eV_per_atom": 5.38, "band_gap_eV": 0.0, "states_at_fermi_level_per_eV_per_atom": 0.27, "unenhanced_sommerfeld_coefficient_mJ_per_K2_per_mol_of_atoms": 0.64, "density_g_per_cm3": 5.16, "volume_Å3_per_atom": 23.91, "magnetic_order": "none", "dimensions_of_bonding": 3, "is_polar": false, "nearest_neighbours_Å": {"Y–P": 2.8, "Y–Ga": 2.82, "Y–Se": 2.95}, "neighbours": {"Y1": "3 P at 2.80 Å and 3 Se at 2.97 Å [YP₃Se₃ octahedron, angles 86 to 93°]", "Y2": "1 Ga at 2.82 Å, 2 P at 2.82 Å and 3 Se at 2.95 Å", "Ga": "6 Y at 2.82 Å [octahedron]", "P": "6 Y (2 at 2.80 and 4 at 2.82 Å)", "Se1": "6 Y at 2.95 Å", "Se2": "6 Y (4 at 2.95 and 2 at 2.97 Å)"}, "shortest_distances_of_other_pairs_Å": {"Y–Y": 3.88}, "lowest_mixture_of_other_formulas": [{"formula": "Y2PSe", "space_group": "R-3m", "share_of_atoms": 0.75, "formation_energy_eV_per_atom": -2.048, "structure_is_by_analogy": true}, {"formula": "Y2GaSe", "space_group": "Cmcm", "share_of_atoms": 0.25, "formation_energy_eV_per_atom": -1.439, "structure_is_from": "Alexandria"}], "energy_above_that_mixture_meV_per_atom": 18}, "structure": {"cell": {"a": 8.112, "c": 20.138}, "sites": [["Y", "6c", 0, 0, 0.2572], ["Y", "18h", 0.1667, 0.8333, 0.589], ["Ga", "3a", 0, 0, 0], ["P", "9e", 0.5, 0, 0], ["Se", "3b", 0, 0, 0.5], ["Se", "9d", 0.5, 0, 0.5]], "relaxed_in": "r²SCAN", "before_relaxation": {"source": "a calculated one from the Alexandria database", "space_group": "R-3m", "cell": {"a": 8.126, "c": 20.128}, "sites": [["Y", "6c", 0, 0, 0.2572], ["Y", "18h", 0.1658, 0.8342, 0.5886], ["Ga", "3a", 0, 0, 0], ["P", "9e", 0.5, 0, 0], ["Se", "3b", 0, 0, 0.5], ["Se", "9d", 0.5, 0, 0.5]]}}, "notes_on_the_results": {"notes": ["Through its 3 P and 3 Se, Y1 shares edges with 12 Y, and corners with 6 Y (Y–P/Se–Y 180°). Through its 2 P and 3 Se, Y2 shares edges with 8 Y, and corners with 9 Y (Y–P/Se–Y 87 to 180°). That count leaves out Ga.", "The formation energy is relative to hcp Y (ferromagnetic in r²SCAN, unlike the real metal; the moments lower that metal by about 40 meV per Y atom), α-Ga, black P (measured enthalpies usually start from red P or else from white P, which lies higher) and trigonal Se.", "No lower state came from starting with parallel spins."]}, "run_times": {"relaxation_and_ground_state": ["The learned potential PET-MAD, first guess at the structure, which DFT may not use (16 atoms): 15 s on 4 vCPUs (AMD EPYC).", "r²SCAN single point, 2 runs (16 atoms): 11 s (108 k-points, light settings) and 14 s (3×3×3 k-mesh, spin-polarised) on 4 vCPUs (AMD EPYC).", "r²SCAN single point, 3 runs (16 atoms): from 8 s (108 k-points, spin-polarised, light settings) to 14 s (8×8×8 k-mesh) on 16 vCPUs (AMD EPYC), summing to 32 s.", "r²SCAN relaxation (16 atoms, 5×5×5 k-mesh, 5 steps): 11 s on 16 vCPUs (AMD EPYC).", "r²SCAN single point with band energies (16 atoms, 5×5×5 k-mesh, bands at 65 k-points): 12 s on 16 vCPUs (AMD EPYC).", "Together these used 17 vCPU-minutes."]}}